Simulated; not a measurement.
{"formula": "La2MgMoO6", "space_group": "P-1", "property": "a calculation that gave no result", "of": {"calculation": "magnetocrystalline anisotropy", "settings": {"functional": "r2SCAN", "self-consistent": false}}, "method": {"name": "magnetocrystalline anisotropy, for the crystal as relaxed in r²SCAN+U (U = 2.7 eV on Mo)", "program": "dft"}, "notes": ["The remaining notes are on the crystal's structure and ground state.", "The gap in r²SCAN+U may be too narrow, but a U on Mo or W can also open a gap in a crystal that is really a metal.", "r²SCAN+U can choose the wrong magnetic order, or give one to a crystal that really has none.", "With a U, an order of the d orbitals can distort a crystal far more than it really does."], "caution": "The crystal's structure or ground state is in some doubt; see the notes after the results.", "structure": {"cell": {"a": 5.598, "b": 5.604, "c": 5.607, "alpha": 119.79, "beta": 118.8, "gamma": 90.17}, "sites": [["La", "2i", 0.2357, 0.7377, 0.4898], ["Mg", "1a", 0, 0, 0], ["Mo", "1e", 0.5, 0.5, 0], ["O", "2i", 0.1912, 0.3008, 0.9862], ["O", "2i", 0.1987, 0.3063, 0.4966], ["O", "2i", 0.3488, 0.8392, 0.0887]], "relaxed_in": "r²SCAN+U (U = 2.7 eV on Mo)", "starting_structure": "a calculated one from the Materials Project"}, "ground_state": {"method": "r²SCAN+U", "program": "dft", "energy_above_hull_meV_per_atom": 0, "magnetic_order": "antiferromagnetic"}, "notes_on_the_results": {"notes": ["The anisotropy is not settled, since second variation couldn't be solved, and self-consistent runs alone aren't made for an order of so low a symmetry. The finest k-mesh has 60 points, with a smearing of 0.05 eV.", "The remaining notes are on the crystal's structure and ground state.", "The crystal's relaxation began in space group R-3 with 10 atoms in the primitive cell, and didn't keep that symmetry.", "Learned potentials relaxed some other structures of this formula and put them higher, and DFT didn't calculate them, so one may still be lower."]}, "run_times": {"this_calculation": ["r²SCAN single point with force-theorem magnetic anisotropy, stopped by an error (20 atoms, 32 k-points, spin-polarised): 40 s on 16 vCPUs (Intel Xeon).", "r²SCAN single point, 2 runs (20 atoms, spin-polarised): 24 s (32 k-points) and 33 s (60 k-points) on 16 vCPUs.", "pymatgen, Ewald sums of magnetic dipoles: 1 s on 4 vCPUs (Intel Xeon).", "Together these used 26 vCPU-minutes."]}}